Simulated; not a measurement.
{"formula": "Ag3CuO2", "space_group": "R-3m", "property": "surface energy and band edges", "of": {"face": "(0 2 -2 1)", "termination": "O, with Ag3Cu at 0.71 Å beneath it as cut"}, "method": {"name": "r²SCAN on a slab, with HSE06 for the band edges that are marked so", "program": "dft", "known_error": "In our tests on ten faces, ionisation energies were on average 0.4 eV off in HSE06 and 0.8 in r²SCAN, and up to 1.1 and 1.7 too low (MgO), and seven faces' affinities 0.3 and 0.4 eV off on average, and up to 0.9 and 1.2; the surface energy is untested."}, "notes": ["The cut breaks 5.6 Ag–O (2.09 Å) bonds per nm², besides 5.6 Ag–Ag (3.10 Å) contacts, for the two new faces together.", "The slab is bare and stoichiometric. A learned potential (PET-OMat) chose its cut and starting positions, from which r²SCAN relaxed it, with its middle held. A reconstruction may have been missed.", "The remaining notes are on the crystal's structure and ground state.", "r²SCAN binds monovalent Cu in oxides too weakly against divalent Cu and the metal, by about 0.1 eV for each Cu atom in our test against measurement. So it makes Cu₂O unstable against CuO and Cu, though the real one is stable.", "r²SCAN puts Cu's and Ag's filled d levels too high, so such a compound's gap is typically 0.8 to 1.5 eV too narrow, and can close."], "caution": "Some of these results are doubtful; see the notes after them.", "structure": {"cell": {"a": 6.984, "c": 7.057}, "sites": [["Ag", "9d", 0.5, 0, 0.5], ["Cu", "3b", 0, 0, 0.5], ["O", "6c", 0, 0, 0.2455]], "relaxed_in": "r²SCAN", "starting_structure": "a calculated one from the Open Quantum Materials Database", "slab": {"atoms": 42, "thickness_A": 19.5, "surface_cell": {"a": 6.2, "b": 6.2, "gamma": 111.4}}}, "values": {"surface_energy_J_per_m2": 0.5, "ionisation_energy_eV": 5.23, "electron_affinity_eV": 4.89, "ionisation_energy_hse06_eV": 5.87, "electron_affinity_hse06_eV": 4.6, "gap_at_face_eV": 0.33, "tensile_surface_stress_averaged_over_directions_N_per_m": 0.5, "outer_atoms_move_out_from_slab_middle_A": {"O": -0.11}}, "ground_state": {"method": "r²SCAN", "program": "dft", "energy_above_hull_meV_per_atom": 84, "magnetic_order": "none"}, "notes_on_the_results": {"notes": ["Relaxing moves Ag atoms by up to 1.9 Å, so the values are of a face that has rearranged, and may no longer end as it was cut."]}, "run_times": {"this_property": ["The learned potential PET-OMat, first guess at the structure, which DFT may not use (6 atoms): 9 s on 4 vCPUs (AMD EPYC).", "The learned potential PET-OMat, screening and relaxations of candidate slabs, 3 runs (at most 128 atoms): from 53 s (1 face) to 11 min (12 faces) on 16 vCPUs, summing to 13 min.", "r²SCAN relaxation in a fixed cell, 6 runs (cell with vacuum): from 48 s (30 atoms, 16 k-points, 6 steps) to 2.5 min (42 atoms, 16 k-points, 10 steps) on 16 vCPUs (Intel Xeon), summing to 8.7 min.", "r²SCAN single point, 6 runs (cell with vacuum): from 27 s (36 atoms, 25 k-points) to 85 s (42 atoms, 25 k-points) on 16 vCPUs (Intel Xeon), summing to 5.8 min.", "r²SCAN single point, 6 runs: from 16 s (6 atoms, 300 k-points) to 59 s (30 atoms, 9 k-points, cell with vacuum) on 4 vCPUs (Intel Xeon), summing to 3.6 min.", "r²SCAN single point with band energies, 3 runs (cell with vacuum): from 85 s (60 atoms, 25 k-points, bands at 16 k-points) to 2.3 min (42 atoms, 25 k-points, bands at 20 k-points) on 16 vCPUs (Intel Xeon), summing to 5.3 min.", "r²SCAN single point with band energies, 2 runs (6 atoms, bands at 1 k-point): 8 s (175 k-points) and 8 s (6×6×6 k-mesh) on 4 vCPUs (Intel Xeon).", "HSE06 single point, 4 runs: from 8 s (6 atoms, 175 k-points) to 2.6 min (36 atoms, 9 k-points, cell with vacuum) on 16 vCPUs, summing to 7.0 min.", "Together these used 11 vCPU-hours.", "These runs were for 3 cuts of its faces together."]}}